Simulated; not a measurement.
{"formula": "Ag2VI3O11", "space_group": "Pbca", "property": "relaxed structure and ground state", "method": {"name": "PBE", "program": "dft", "in_general": "The crystal is relaxed with density functional theory in a plane-wave PAW code, using PBE, a GGA functional, with spin. DFT starts from a learned potential's guess (PET-MAD or PET-OMat) where that lies near the starting structure, and from the starting structure too where the guess goes far. A few collinear magnetic orders are tried wherever a moment survives, and the relaxation keeps the starting symmetry unless such an order lowers it. All this is at 0 K, for perfectly ordered crystals, without zero-point energy, spin–orbit coupling, a Hubbard U or long-range dispersion forces."}, "values": {"volume_Å3_per_atom": 15.36, "density_g_per_cm3": 5.23, "formation_energy_eV_per_atom": -0.657, "band_gap_eV": 1.02, "least_direct_gap_eV": 1.06, "magnetic_order": "none"}, "structure": {"cell": {"a": 7.198, "b": 35.707, "c": 8.13}, "sites": [["Ag", "8c", 0.0508, 0.0822, 0.2192], ["Ag", "8c", 0.0546, 0.2399, 0.7865], ["V", "8c", 0.0455, 0.582, 0.7798], ["I", "8c", 0.1776, 0.6838, 0.0419], ["I", "8c", 0.1888, 0.6478, 0.5294], ["I", "8c", 0.2463, 0.008, 0.0111], ["O", "8c", 0.0169, 0.118, 0.8818], ["O", "8c", 0.0368, 0.6857, 0.4658], ["O", "8c", 0.0522, 0.5325, 0.9077], ["O", "8c", 0.0475, 0.0363, 0.9412], ["O", "8c", 0.0803, 0.1868, 0.4279], ["O", "8c", 0.0751, 0.6089, 0.9383], ["O", "8c", 0.1858, 0.6932, 0.8186], ["O", "8c", 0.1979, 0.6207, 0.3349], ["O", "8c", 0.2362, 0.5312, 0.2144], ["O", "8c", 0.2174, 0.7317, 0.1161], ["O", "8c", 0.233, 0.0746, 0.7031]], "relaxed_in": "PBE", "starting_structure": "a measured one from the Crystallography Open Database", "before_relaxation": {"space_group": "Pbca", "cell": {"a": 7.172, "b": 35.245, "c": 7.776}, "sites": [["Ag", "8c", 0.0529, 0.0834, 0.2249], ["Ag", "8c", 0.0536, 0.2385, 0.7829], ["V", "8c", 0.0485, 0.5805, 0.7778], ["I", "8c", 0.1777, 0.6847, 0.0531], ["I", "8c", 0.1871, 0.6484, 0.5332], ["I", "8c", 0.2482, 0.0076, 0.0165], ["O", "8c", 0.0179, 0.1196, 0.8801], ["O", "8c", 0.0458, 0.6867, 0.4612], ["O", "8c", 0.0545, 0.5301, 0.9022], ["O", "8c", 0.0561, 0.0369, 0.9447], ["O", "8c", 0.0747, 0.1869, 0.4173], ["O", "8c", 0.0835, 0.6055, 0.947], ["O", "8c", 0.1813, 0.6896, 0.8229], ["O", "8c", 0.202, 0.6213, 0.3351], ["O", "8c", 0.2211, 0.5312, 0.2225], ["O", "8c", 0.2207, 0.7336, 0.1053], ["O", "8c", 0.2348, 0.0738, 0.6925]]}}, "measured": ["The calculation began from the structure of COD 7024504 (Sun et al., Dalton transactions (Cambridge, England : 2003), 2010, doi:10.1039/b917907k)."], "notes_on_the_results": {"notes": ["Relaxed Ag₂VI₃O₁₁: space group Pbca, 136 atoms in the primitive cell, 15.36 Å³ per atom, 5.23 g/cm³", "Neighbours: Ag1 has 5 O (3 at 2.30 to 2.46 and 2 at 2.79 to 2.81 Å) [2 more O at 3.04 to 3.08 Å]. Ag2 has 6 O (4 at 2.34 to 2.55 and 2 at 2.86 to 2.87 Å) [1 more O at 3.16 Å]. V has 6 O (5 at 1.62 to 2.05 and 1 at 2.52 Å) [VO₆ octahedron, uneven bonds, angles 73 to 105°]. I1 and I3 have 3 O at 1.83 to 1.89 Å [IO₃ trigonal pyramid]. I2 has 4 O (3 at 1.82 to 1.96 and 1 at 2.32 Å). O1 and O3 have 1 V at 1.89 to 2.05 Å and 1 I at 1.89 to 1.96 Å (V–O–I 116 to 130°). O2 has 1 I at 1.82 Å and 1 Ag at 2.87 Å (I–O–Ag 116°). O4 has 1 I at 1.84 Å, 1 V at 2.52 Å and 1 Ag at 2.79 Å. O5 has 2 I at 1.88 and 2.32 Å (129° apart) and 1 Ag at 2.86 Å. O6 has 1 V at 1.62 Å. O7, O8 and O10 have 1 I at 1.83 to 1.85 Å and 2 Ag at 2.30 to 2.55 Å. O9 has 1 I at 1.85 Å and 2 Ag at 2.38 and 2.81 Å. O11 has 2 V at 1.73 and 2.03 Å (150° apart). The shortest V–V distance is 3.63 Å and Ag–Ag 3.63 Å.", "The strongest bonds, judged by their lengths, form layers, and the shortest contact between those is I–O at 2.67 Å.", "DFT ends in this structure both from the starting structure and from a learned potential's guess.", "Formation energy: −0.657 eV per atom, from fcc Ag (space group Fm-3m), bcc V (space group Im-3m), solid I₂ (space group Cmce) and O₂ molecules.", "Magnetism: no moments. No lower state came from starting with parallel or opposed spins.", "Band gap (PBE): 1.02 eV, indirect, from Γ to a point near k = (0.27, 0, 0). At their nearest, the two edges' k-points lie 0.24 Å⁻¹ apart. The least direct gap is 1.06 eV, at a point near k = (0.17, 0, 0). Here k is in the reciprocal axes of the conventional cell."]}, "run_times": {"this_calculation": ["The learned potential PET-OMat, first guess at the structure, which DFT may not use (136 atoms): 37 s on 4 vCPUs (AMD EPYC).", "PBE single point, 4 runs (136 atoms): from 29 s (9 k-points, light settings) to 3.2 min (9 k-points, spin-polarised, light settings) on 16 vCPUs (AMD EPYC), summing to 8.2 min.", "PBE relaxation, 4 runs (136 atoms): from 69 s (9 k-points, 3 steps) to 6.8 min (18 k-points, 14 steps) on 16 vCPUs, summing to 14 min.", "PBE single point with band energies, 2 runs (136 atoms, 12 k-points): 2.7 min (bands at 28 k-points) and 3.2 min (bands at 37 k-points) on 16 vCPUs (AMD EPYC).", "Together these used 7.4 vCPU-hours."]}}